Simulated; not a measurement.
{"formula": "K3UO2F5", "space_group": "I4_1/a", "property": "band gap", "method": {"name": "HSE06, without phonons or spin–orbit coupling, but for the values that name the coupling", "program": "dft", "known_error": ""}, "notes": ["The change that spin–orbit coupling makes to the gap is from HSE06 made self-consistent with it.", "HSE06's band edges weren't searched for again with the coupling, so its gap with that may really be narrower.", "Coordinates of k are in the reciprocal axes of the conventional cell."], "caution": "The crystal's structure or ground state is in some doubt; see the notes after the results.", "structure": {"origin_choice": 2, "cell": {"a": 9.123, "c": 18.076}, "sites": [["K", "4a", 0, 0.25, 0.125], ["K", "4b", 0, 0.25, 0.625], ["K", "16f", 0.2127, 0.0144, 0.4861], ["U", "8e", 0, 0.25, 0.3534], ["O", "16f", 0.0479, 0.444, 0.8971], ["F", "8e", 0, 0.25, 0.4799], ["F", "16f", 0.019, 0.3951, 0.253], ["F", "16f", 0.0587, 0.4801, 0.3932]], "relaxed_in": "r²SCAN", "starting_structure": "a measured one from the Crystallography Open Database"}, "values": {"band_gap_eV": 5.18, "gap_type": "direct", "valence_top_at": "zone-boundary point k = (0, 0, 1)", "conduction_bottom_at": "zone-boundary point k = (0, 0, 1)", "least_direct_gap_eV": 5.18, "band_gap_with_spin_orbit_eV": 4.76, "least_direct_gap_with_spin_orbit_eV": 4.76}, "ground_state": {"method": "r²SCAN", "program": "dft", "energy_above_hull_meV_per_atom": 0, "band_gap_eV": 3.1, "band_gap_with_spin_orbit_eV": 2.71, "magnetic_order": "none"}, "notes_on_the_results": {"notes": ["The conduction bands are as low at the zone-boundary point k = (0.5, 0, 0.5), to within 0.01 eV.", "A uranyl group also absorbs light from about 2.5 eV (Skrodzki et al., 2018, Sci. Rep. 8, 11629), by an excitation within the group, which a band gap leaves out.", "The remaining notes are on the crystal's structure and ground state.", "The ground state's band edges weren't searched for again with spin–orbit coupling, so its gap with that may be too wide."]}, "run_times": {"this_property": ["HSE06 single point with band energies, 2 runs (44 atoms, 9 k-points): 4.1 min (bands at 2 k-points) and 6.5 min (bands at 5 k-points) on 16 vCPUs (AMD EPYC).", "HSE06+SOC single point with band energies (44 atoms, 9 k-points, bands at 2 k-points): 3.0 h on 8 vCPUs (AMD EPYC).", "Together these used 26 vCPU-hours."]}}